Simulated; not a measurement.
{"material": "amorphous SiO₂/largely crystalline HfO₂ with an oxide layer of 75% Sc and 25% Ag", "family": "dipole layers between amorphous silica and largely crystalline hafnia", "design": {"dopant": "Sc", "codopant": "Ag", "share": 25}, "added_cations_1e14_per_cm2": {"Ag": 1.81, "Sc": 5.44}, "method": "Learned potentials made this structure. NEP89 quenched the two films, and PET-MAD relaxed them, and then, with every mass set to 25 u, melted the middle of the stack at 5000 K, held it at 3200 K for 4.5 ps, cooled it to 1400 K in 9 ps and then to 100 K, and relaxed it. r²SCAN at 500 eV (PAW, Γ point, dipole correction) then relaxed it for up to 12 steps, towards 0.12 eV/Å. Atoms tagged 0 stayed where the potentials put them, and those tagged 2 moved as one body. The undoped stacks' and crystalline oxides' values were calculated beforehand in the DFT code, with the same PAW files. A threshold shift is the vacuum step of a blank, which is the same stack with a layer of HfO₂, less this stack's.", "check_against_measurements": "This method missed its check: for six elements, differences between mean shifts were 0.32 V off, where 0.25 was allowed and predicting no change gives 0.44. That supports a large change's direction, and not its size. The other quantities are unchecked. No measured shift was compared for Ag. Measured with Sc alone, in other stacks: −0.05 V for a whole film of its oxide, with fixed charge taken out (Adachi et al., ECS Transactions 11(4), 157, 2007).", "limits": "There is no silicon channel, gate metal or fixed charge, and the layer was put at the interface by hand. The potentials have no explicit long-range electrostatics. PET-MAD's energies favour large dipoles more than r²SCAN's do, so it probably exaggerates differences between layers. The slab's free faces can set its gap. The melt's height is fixed by an assumed volume for each oxide, which the added thickness mostly repeats.", "note": "This is one small glass. Its step scatters from glass to glass by 0.6 to 1.2 V, depending on the layer, so only the mean of many is a prediction. A state's shares are as the DFT code divides it among the atoms, and another division would give other shares.", "zero_of_the_shifts": "The blank only adds HfO₂ to HfO₂, which should shift nothing, yet its vacuum step lies 0.26 ± 0.05 V from that of the stack with no layer, for an unknown cause. So the zero of these shifts is unsure by about that much, and those from the blank were mostly more negative than the measured ones.", "threshold_shift_of_all_cells_V": {"mean": -0.388, "standard_error": 0.074, "cells": 125, "mean_from_the_stack_with_no_layer": -0.122}, "r2SCAN": {"vacuum_step_hafnia_less_silica_eV": -1.32, "slab_gap_eV": 3.238, "highest_filled_state_shares": {"O": 0.32, "Si": 0.02, "Hf": 0.0, "Sc": 0.01, "Ag": 0.66}, "lowest_empty_state_shares": {"O": 0.46, "Si": 0.07, "Hf": 0.02, "Sc": 0.19, "Ag": 0.27}, "threshold_shift_V": -0.264, "largest_force_left_eV_per_angstrom": 0.08, "dopants": {"Ag": {"effective_coordination_number": 2.63, "oxygen_bond_angstrom": 2.196, "share_of_its_oxygens_on_Si": 1.0, "share_of_its_oxygens_on_Hf": 0.2}, "Sc": {"effective_coordination_number": 4.71, "oxygen_bond_angstrom": 2.047, "share_of_its_oxygens_on_Si": 0.62, "share_of_its_oxygens_on_Hf": 0.5}}, "Si_O_Si_bridges": 39, "oxygens_on_one_Si": 18, "O_O_bonds": 0}, "structure_from_the_learned_potentials": {"cell_angstrom": [10.5, 10.5, 29.0], "elements": "O O Si O O O O Si O O O Si O O O Si O Si Si O O O O O O O Si O Si Si O O O Si O O Si O Si O Si O O O O Si O O Si O Si O O O O Si O O Si O O Si Si O O Si Si O Si Si O O O Hf O Hf O Hf Hf Hf Hf Hf O O O O O Hf O O O O O O O Hf O Hf O Hf O Hf O O Hf O Hf O Hf O O O Hf O O O O Hf O O O O O Hf O Hf Hf O O O Hf O Hf O O O O Hf O Hf O O O O Sc O O O Sc O O Ag O Sc O O O Sc Sc O Sc Ag", "tags": "011101100111100111110100110110010101000001100110000011000111101100001101111222121222221211121211222122211122121111222122121211211211111122222121111111111111111111", "positions_angstrom": [[8.967, 6.445, 8.542], [2.563, 10.278, 15.233], [7.867, 8.295, 12.286], [5.116, 6.711, 10.087], [9.405, 0.626, 8.429], [8.61, 5.131, 13.59], [9.065, 5.087, 10.752], [9.169, 3.607, 6.674], [5.308, 5.463, 5.715], [9.112, 1.913, 17.8], [7.754, 7.675, 10.749], [7.986, 5.011, 12.022], [4.161, 7.606, 12.166], [7.286, 8.563, 8.306], [1.901, 3.538, 7.955], [1.942, 9.494, 13.913], [10.286, 7.475, 16.189], [2.098, 4.317, 9.377], [8.885, 10.493, 9.79], [3.0, 9.402, 10.131], [4.008, 9.13, 7.795], [5.796, 1.626, 11.478], [6.119, 5.39, 8.147], [0.86, 5.498, 9.216], [5.325, 9.635, 11.206], [4.807, 7.974, 15.502], [3.455, 10.267, 8.791], [6.667, 8.065, 13.45], [3.831, 9.092, 11.528], [6.698, 5.622, 6.596], [3.082, 10.198, 5.633], [9.636, 0.781, 10.969], [2.336, 0.606, 7.967], [2.549, 1.274, 15.807], [7.866, 4.524, 6.248], [9.174, 7.642, 13.039], [9.377, 0.523, 6.802], [7.292, 7.122, 6.24], [1.704, 3.716, 6.353], [3.676, 7.601, 5.5], [1.979, 0.696, 6.372], [2.987, 9.834, 12.687], [6.132, 10.238, 15.054], [3.804, 6.419, 7.679], [4.608, 0.813, 9.313], [6.496, 2.36, 12.699], [7.271, 0.276, 9.769], [8.884, 2.026, 6.349], [8.414, 7.812, 9.217], [9.402, 3.874, 8.259], [4.685, 5.792, 8.871], [0.396, 0.261, 6.224], [1.959, 3.577, 10.771], [7.586, 1.7, 13.734], [2.661, 4.949, 5.79], [9.754, 5.168, 9.164], [0.123, 4.007, 5.991], [1.503, 4.447, 13.546], [6.167, 8.645, 14.915], [7.394, 3.506, 11.995], [6.619, 5.917, 12.057], [7.172, 8.71, 6.672], [0.794, 3.218, 14.309], [8.034, 9.868, 12.244], [8.358, 9.813, 6.303], [4.127, 9.036, 6.179], [3.829, 6.07, 6.097], [2.122, 2.226, 5.796], [5.078, 6.338, 11.662], [5.802, 0.448, 10.388], [5.762, 9.239, 6.006], [9.486, 8.968, 9.588], [8.706, 7.299, 18.597], [7.443, 3.142, 18.105], [0.309, 9.617, 19.805], [3.906, 9.36, 21.966], [0.404, 5.478, 23.446], [2.153, 1.523, 23.069], [4.008, 8.258, 18.273], [7.401, 4.116, 21.976], [5.523, 5.582, 19.422], [2.154, 6.775, 23.074], [9.144, 5.526, 21.494], [7.406, 7.923, 23.5], [9.142, 0.275, 21.482], [0.404, 7.921, 23.496], [7.318, 3.12, 16.023], [0.403, 4.112, 21.971], [5.541, 9.648, 17.857], [7.429, 8.071, 15.884], [9.143, 9.72, 17.764], [5.657, 8.245, 21.685], [0.004, 3.52, 15.703], [2.153, 5.525, 21.49], [0.476, 10.073, 13.614], [0.19, 8.342, 17.933], [7.401, 2.67, 23.498], [7.403, 9.362, 21.966], [9.15, 2.999, 21.682], [9.347, 5.628, 19.413], [9.153, 8.245, 21.682], [0.402, 9.36, 21.967], [7.398, 0.228, 23.44], [2.189, 4.059, 17.82], [7.357, 8.605, 17.932], [0.465, 4.323, 19.775], [9.149, 1.525, 23.068], [5.652, 2.999, 21.684], [2.08, 0.334, 19.307], [5.655, 5.527, 21.492], [2.121, 2.271, 14.525], [3.985, 1.93, 16.13], [0.345, 3.062, 17.91], [3.773, 1.532, 19.209], [3.905, 0.226, 23.439], [2.155, 2.996, 21.679], [0.404, 2.669, 23.491], [9.159, 0.564, 19.348], [5.651, 0.276, 21.48], [3.904, 7.92, 23.496], [3.845, 5.048, 14.972], [2.154, 8.246, 21.682], [5.94, 1.75, 17.677], [5.655, 6.774, 23.078], [4.227, 5.052, 12.113], [3.546, 3.926, 13.513], [5.652, 1.521, 23.069], [3.894, 9.596, 19.853], [3.831, 6.854, 19.717], [0.396, 0.228, 23.439], [5.648, 0.551, 19.336], [7.43, 4.644, 19.784], [2.261, 5.573, 19.21], [7.4, 1.739, 19.678], [5.644, 4.302, 17.908], [0.507, 1.646, 19.439], [7.4, 5.479, 23.456], [9.152, 6.776, 23.078], [3.9, 2.668, 23.498], [3.904, 4.112, 21.973], [2.151, 0.273, 21.486], [3.901, 4.307, 19.818], [3.904, 5.478, 23.448], [5.917, 7.188, 18.311], [9.427, 0.55, 12.928], [7.378, 9.658, 19.757], [2.107, 9.266, 17.962], [10.128, 2.47, 13.475], [8.928, 7.021, 14.892], [9.201, 4.43, 17.85], [0.614, 6.792, 19.159], [0.663, 6.474, 12.853], [2.846, 6.755, 17.403], [3.212, 6.84, 15.422], [1.992, 7.899, 14.214], [3.689, 4.676, 9.416], [5.272, 2.746, 13.722], [4.031, 3.066, 17.945], [8.619, 3.341, 14.633], [1.634, 1.455, 17.137], [5.952, 1.604, 15.571], [0.555, 2.183, 10.705]]}, "structure_after_r2SCAN": {"cell_angstrom": [10.5, 10.5, 29.0], "elements": "O O Si O O O O Si O O O Si O O O Si O Si Si O O O O O O O Si O Si Si O O O Si O O Si O Si O Si O O O O Si O O Si O Si O O O O Si O O Si O O Si Si O O Si Si O Si Si O O O Hf O Hf O Hf Hf Hf Hf Hf O O O O O Hf O O O O O O O Hf O Hf O Hf O Hf O O Hf O Hf O Hf O O O Hf O O O O Hf O O O O O Hf O Hf Hf O O O Hf O Hf O O O O Hf O Hf O O O O Sc O O O Sc O O Ag O Sc O O O Sc Sc O Sc Ag", "tags": "011101100111100111110100110110010101000001100110000011000111101100001101111222121222221211121211222122211122121111222122121211211211111122222121111111111111111111", "positions_angstrom": [[8.967, 6.445, 8.542], [2.563, 10.205, 15.131], [7.856, 8.334, 12.191], [5.074, 6.778, 10.048], [9.405, 0.626, 8.429], [8.69, 5.315, 13.516], [9.061, 5.064, 10.727], [9.169, 3.607, 6.674], [5.308, 5.463, 5.715], [9.111, 1.924, 17.532], [7.719, 7.624, 10.71], [8.009, 5.084, 12.002], [4.206, 7.693, 12.15], [7.286, 8.563, 8.306], [1.901, 3.538, 7.955], [1.879, 9.459, 13.831], [10.338, 7.489, 15.99], [2.105, 4.313, 9.376], [8.874, 10.487, 9.783], [3.018, 9.392, 10.111], [4.008, 9.13, 7.795], [6.013, 1.851, 11.202], [6.119, 5.39, 8.147], [0.86, 5.498, 9.216], [5.286, 9.839, 11.321], [4.803, 7.868, 15.384], [3.455, 10.267, 8.791], [6.658, 7.992, 13.305], [3.826, 9.167, 11.526], [6.698, 5.622, 6.596], [3.082, 10.198, 5.633], [9.63, 0.792, 10.946], [2.336, 0.606, 7.967], [2.53, 1.233, 15.601], [7.866, 4.524, 6.248], [9.226, 7.795, 12.903], [9.377, 0.523, 6.802], [7.292, 7.122, 6.24], [1.704, 3.716, 6.353], [3.676, 7.601, 5.5], [1.979, 0.696, 6.372], [2.882, 9.884, 12.608], [5.954, 10.186, 14.788], [3.804, 6.419, 7.679], [4.608, 0.813, 9.313], [6.519, 2.338, 12.618], [7.259, 0.214, 9.679], [8.884, 2.026, 6.349], [8.414, 7.812, 9.217], [9.402, 3.874, 8.259], [4.685, 5.792, 8.871], [0.396, 0.261, 6.224], [2.01, 3.565, 10.775], [7.526, 1.574, 13.66], [2.661, 4.949, 5.79], [9.754, 5.168, 9.164], [0.123, 4.007, 5.991], [1.454, 4.414, 13.4], [6.112, 8.605, 14.749], [7.56, 3.548, 12.3], [6.571, 5.829, 11.949], [7.172, 8.71, 6.672], [0.749, 3.16, 14.119], [7.938, 9.904, 12.093], [8.358, 9.813, 6.303], [4.127, 9.036, 6.179], [3.829, 6.07, 6.097], [2.122, 2.226, 5.796], [5.06, 6.394, 11.618], [5.834, 0.506, 10.342], [5.762, 9.239, 6.006], [9.484, 8.958, 9.61], [8.747, 7.323, 18.37], [7.45, 3.157, 17.833], [0.322, 9.624, 19.541], [3.922, 9.365, 21.682], [0.421, 5.483, 23.162], [2.17, 1.528, 22.785], [4.042, 8.249, 17.967], [7.418, 4.121, 21.692], [5.539, 5.584, 19.143], [2.171, 6.78, 22.79], [9.161, 5.531, 21.21], [7.423, 7.928, 23.217], [9.158, 0.28, 21.199], [0.42, 7.926, 23.213], [7.281, 3.137, 15.768], [0.42, 4.117, 21.687], [5.577, 9.664, 17.576], [7.434, 8.148, 15.682], [9.162, 9.741, 17.505], [5.673, 8.25, 21.401], [-0.027, 3.474, 15.502], [2.169, 5.53, 21.207], [0.408, 10.06, 13.626], [0.215, 8.359, 17.723], [7.418, 2.676, 23.215], [7.42, 9.366, 21.682], [9.167, 3.004, 21.398], [9.363, 5.631, 19.14], [9.169, 8.25, 21.398], [0.419, 9.366, 21.684], [7.415, 0.234, 23.156], [2.192, 4.053, 17.546], [7.388, 8.617, 17.723], [0.47, 4.32, 19.497], [9.166, 1.53, 22.784], [5.668, 3.004, 21.401], [2.092, 0.347, 19.03], [5.672, 5.532, 21.208], [2.056, 2.177, 14.301], [3.957, 1.909, 15.893], [0.342, 3.07, 17.655], [3.777, 1.54, 18.941], [3.922, 0.231, 23.155], [2.172, 3.001, 21.396], [0.42, 2.674, 23.208], [9.167, 0.585, 19.077], [5.667, 0.281, 21.197], [3.921, 7.925, 23.212], [3.792, 4.907, 14.811], [2.17, 8.251, 21.398], [5.927, 1.77, 17.426], [5.672, 6.78, 22.795], [4.148, 5.147, 12.039], [3.471, 3.864, 13.296], [5.668, 1.526, 22.785], [3.936, 9.594, 19.562], [3.847, 6.855, 19.42], [0.412, 0.233, 23.155], [5.64, 0.552, 19.064], [7.442, 4.642, 19.508], [2.277, 5.573, 18.926], [7.403, 1.749, 19.405], [5.648, 4.326, 17.622], [0.503, 1.65, 19.19], [7.417, 5.484, 23.172], [9.169, 6.781, 22.794], [3.917, 2.673, 23.214], [3.92, 4.117, 21.689], [2.167, 0.278, 21.202], [3.916, 4.306, 19.534], [3.92, 5.483, 23.164], [5.962, 7.203, 18.086], [9.366, 0.504, 12.888], [7.392, 9.671, 19.507], [2.13, 9.254, 17.729], [10.07, 2.446, 13.28], [8.961, 7.108, 14.72], [9.196, 4.452, 17.573], [0.635, 6.783, 18.91], [0.689, 6.461, 12.608], [2.838, 6.733, 17.146], [3.185, 6.735, 15.19], [1.96, 7.853, 14.034], [3.701, 4.663, 9.401], [5.204, 2.662, 13.521], [4.039, 3.084, 17.67], [8.553, 3.385, 14.368], [1.62, 1.432, 16.929], [5.922, 1.555, 15.356], [0.663, 2.088, 10.663]]}, "run_times": ["melt and quench of 2 cells with the learned potential PET-MAD, 64 runs (162 atoms): 1,986 to 4,595 s each on 4 vCPUs (AMD EPYC, Intel Xeon).", "r²SCAN relaxation, 125 runs (162 atoms): 136 to 668 s each on 16 vCPUs (AMD EPYC, Intel Xeon).", "HSE06 single point, 4 runs (162 atoms): 524 to 683 s each on 16 vCPUs (AMD EPYC)."]}